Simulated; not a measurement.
{"formula": "Pr2O2Se", "space_group": "P-3m1", "property": "electric field gradients and quadrupole couplings", "method": {"name": "r²SCAN", "program": "our DFT code", "known_error": "In our tests on 74 crystals, 83 quadrupole couplings of various elements lay typically 10% from the measured ones, and within 25% four times in five, though small ones can be far off."}, "notes": ["The gradients are for atoms at rest. Vzz is the tensor's principal value of largest size. A coupling is the size of eQVzz/h, for the isotope's tabulated quadrupole moment Q (Stone, IAEA, INDC(NDS)-0833, 2021).", "Any hyperfine field from the 4f moments of Pr is left out.", "The remaining notes are on the crystal's structure and ground state.", "Pr is calculated as trivalent, with its 4f electrons held in the core, so their moment and levels are left out. Its PAW file is pslibrary's, regenerated with an added f projector that was set by agreement with VASP.", "The gap in r²SCAN is usually too narrow, but the 4f levels that are left out, above all Pr's and Tb's, can really lie inside a wide gap, and make the real one narrower still."], "caution": "The crystal's structure or ground state is in some doubt; see the notes after the results.", "structure": {"cell": {"a": 4.047, "c": 7.104}, "sites": [["Pr", "2d", "1/3", "2/3", 0.288], ["O", "2d", "1/3", "2/3", 0.6256], ["Se", "1a", 0, 0, 0]], "relaxed_in": "r²SCAN", "starting_structure": "a measured one from the Crystallography Open Database"}, "values": {"sites": {"Pr": {"Vzz_1e21_V_per_m2": null}, "O": {"Vzz_1e21_V_per_m2": -1.53, "asymmetry": 0.0, "Vzz_axis": "along c (towards a neighbouring Pr)", "isotope": "17O", "quadrupole_coupling_size_MHz": 0.95, "highest_NQR_line_MHz": 0.285}, "Se": {"Vzz_1e21_V_per_m2": 4.39, "asymmetry": 0.0}}}, "ground_state": {"method": "r²SCAN", "program": "our DFT code", "energy_above_hull_meV_per_atom": 0, "magnetic_order_without_4f_moments": "none"}, "notes_on_the_results": {"notes": ["In 10²¹ V/m², Vzz comes out as −0.76 (asymmetry 0.00) at Pr. That isn't given as a value, since the 4f electrons are frozen as a round shell, which leaves out their own gradient.", "By Löwdin's projections, O's p orbital along the axis of Vzz holds 1.68 electrons, and the two across it 1.65 each on average. These counts move charge from anions to cations, so they compare only between sites with like neighbours, and to about 0.03 electron. In our tests an imbalance of under 0.2 electron followed the gradient poorly.", "The remaining notes are on the crystal's structure and ground state.", "Learned potentials relaxed some other structures of this formula and put them higher, and DFT didn't calculate them, so one may still be lower."]}, "run_times": {"this_property": ["Our DFT code, r²SCAN single point with electric field gradients (5 atoms, 450 k-points): 6 s on 4 vCPUs (AMD EPYC).", "Our DFT code, r²SCAN single point (5 atoms, 450 k-points): 8 s on 4 vCPUs (AMD EPYC).", "Together these used 56 vCPU-seconds."]}}